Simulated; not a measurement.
{"formula": "BaCrO3", "space_group": "P6_3/mmc", "property": "magnetic moments under pressure", "method": {"name": "r²SCAN+U (U = 1 eV on Cr), from cells of slightly less and more volume with the shape and atoms relaxed, at 0 K", "program": "dft", "known_error": "In our tests of r²SCAN on three strongly magnetic metals, the net moment's fall with pressure was within 12% of the measured one in two of them, but three times too small in YFe₂, and in 29 crystals whose d ln m/d ln V was 1 or more, another meta-GGA found no magnetic order in half, and typically differed by a factor of two in the rest."}, "notes": ["The remaining notes are on the crystal's structure and ground state.", "r²SCAN+U can choose the wrong magnetic order, or give one to a crystal that really has none."], "caution": "The crystal's structure or ground state is in some doubt; see the notes after the results.", "structure": {"cell": {"a": 5.641, "c": 13.68}, "sites": [["Ba", "2b", 0, 0, 0.25], ["Ba", "4f", "1/3", "2/3", 0.0931], ["Cr", "2a", 0, 0, 0], ["Cr", "4f", "1/3", "2/3", 0.6534], ["O", "6h", 0.5213, 0.0426, 0.25], ["O", "12k", 0.1709, 0.3418, 0.5822]], "relaxed_in": "r²SCAN+U (U = 1 eV on Cr)", "starting_structure": "a calculated one from the Materials Project"}, "values": {"log_moment_slope_with_log_volume": 0.69, "hydrostatic_bulk_modulus_GPa": 149}, "ground_state": {"method": "r²SCAN+U", "program": "dft", "energy_above_hull_meV_per_atom": 65, "magnetic_order": "ferrimagnetic", "kind_of_order_is_decided_in_this_method": false}, "notes_on_the_results": {"notes": ["With 2% less and more volume (steps of 0.02 in ln V), and the shape and atoms relaxed, in the same magnetic order, the pressure changes by +3.13 and −2.85 GPa, which is a bulk modulus of 149 GPa. Each 1% of volume changes a by 0.35% and c by 0.31%.", "The integral of the spin density's size, which is 0.46 μB per atom, changes by −1.36% when squeezed and by +1.41% when stretched, so d ln m/d ln V is 0.69.", "The remaining notes are on the crystal's structure and ground state.", "The Cr ions lie on a symmetry axis and, by a rough count from the net moment, may have their d level partly filled, and no run started from a Jahn–Teller distortion that alternates from ion to ion. So r²SCAN+U could have missed a gap that needs such a distortion, or an order of the orbitals or charges.", "The crystal comes out as a metal with its U, which suits insulators: a U favours moments, and an order of charges or orbitals that would open a gap can be missed."]}, "run_times": {"this_property": ["r²SCAN+U relaxation in a fixed cell, 5 runs (30 atoms, 324 k-points, spin-polarised): from 47 s (2 steps) to 88 s (5 steps) on 16 vCPUs (AMD EPYC), summing to 5.7 min."]}}